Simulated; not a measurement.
{"series": "A molecule breaks one of a surface atom's bonds (the etchant: H₂O; the proton's relay: none; the surface: α-quartz SiO₂(10-10) with 7.6 vicinal silanols per nm²; the site: 1; the atom's end groups at first: (OH); the kind of bond: one to the solid; the earlier steps' gas: H₂O)", "what_changes": "the number of earlier steps on that atom", "about": "These values are gathered from the members' own records, and the series may have further members that aren't given here. A pair of members is compared in the methods that have both. The methods disagree on it if two put it in opposite orders, each by more than any stated margin, and it's otherwise too close to tell if one is within that margin. Signs are counted likewise. A percentage is null where the mean size is within the margin. Agreement between methods doesn't show that they're right.", "quantities": [{"quantity": "the barrier from the lowest earlier minimum on the surface to the saddle, in eV", "methods_and_checks": ["Plane-wave PAW DFT on slabs in VASP 6.6.1, with no zero-point terms. A learned potential proposed the structures, r²SCAN+rVV10 converged them, and any other method is a single point on those. Where 17 saddles from the same search were set against experiments, mostly for small molecules on silicon and metals, r²SCAN+rVV10's energy from the gas was off by 0.38 eV on average (70% of their mean size), and too low in 16. Against seven measured activation energies of eliminations from silanes, halodisilanes and germanes in the gas, r²SCAN+rVV10 with zero-point terms was off by 0.18 eV on average (8%), and missed our mark on the changes between like reactions (0.28 eV off, or about 100% of their mean size). On those molecules ωB97M-V (7%) and CCSD(T) (5%) met our marks. The highest step of one atom's removal didn't predict the measured activation energies of eight whole etches of Si and SiO₂, and missed our mark. Three of those, all by halogens or their atoms, had a stage for which no path to a stable product was found, and the other five were off by 0.8 eV on average (about 80%). These checks, and any counts of repeated searches, are from calculations in our DFT code, another code. The quickest 26 of 28 steps that were searched afresh in both codes had the same sort of outcome, though in one a search found only a part of the path. Their r²SCAN+rVV10 barriers and other energies differed by a mean 0.018 eV (under 2%), and by at most 0.05 eV but for two reaction energies (0.13 and 0.28 eV), whose searches probably found different products. The other 2 weren't compared. RPBE has no dispersion term, so can put a state that dispersion binds, as it does a large adsorbed molecule, far too high. The methods' agreement is therefore also counted without it. A value “on a cluster” is a hybrid's on the slab, corrected to the named method on a cluster that is cut from it, and so isn't independent of that hybrid's."], "members": [{"member": "0, (*O)₃Si(OH), bond to *O (a back bond)", "r²SCAN+rVV10": 2.01, "CCSD(T) on a cluster": 2.26, "HSE06-D3(BJ)": 2.13, "rev-vdW-DF2": 1.98, "RPBE": 2.32, "ωB97M-V on a cluster": 2.15}, {"member": "1, (*O)₂Si(OH)₂, bond to *O (a back bond)", "note": "Its own record lists a doubt.", "r²SCAN+rVV10": 1.73, "CCSD(T) on a cluster": 1.94, "HSE06-D3(BJ)": 1.84, "rev-vdW-DF2": 1.7, "RPBE": 1.93, "ωB97M-V on a cluster": 1.82}, {"member": "2, (*O)Si(OH)₃, bond to *O (a back bond)", "r²SCAN+rVV10": 1.44, "CCSD(T) on a cluster": 1.62, "HSE06-D3(BJ)": 1.55, "rev-vdW-DF2": 1.4, "RPBE": 1.47, "ωB97M-V on a cluster": 1.54}], "agreement": {"margin": 0.03, "all methods but CCSD(T) on a cluster and RPBE and ωB97M-V on a cluster": {"on_each_member's_sign": {"agree": 3, "disagree": 0}, "on_each_pair's_order": {"agree": 3, "disagree": 0}}, "all methods": {"on_each_member's_sign": {"agree": 3, "disagree": 0}, "on_each_pair's_order": {"agree": 3, "disagree": 0}}, "HSE06-D3(BJ) against r²SCAN+rVV10": {"on_each_member's_sign": {"agree": 3, "disagree": 0}, "on_each_pair's_order": {"agree": 3, "disagree": 0}, "mean_difference": 0.113, "mean_absolute_difference_as_percent_of_the_mean_size": 6.6, "mean_absolute_difference_in_changes_between_members_as_percent_of_their_mean_size": 1.8}, "rev-vdW-DF2 against r²SCAN+rVV10": {"on_each_member's_sign": {"agree": 3, "disagree": 0}, "on_each_pair's_order": {"agree": 3, "disagree": 0}, "mean_difference": -0.0333, "mean_absolute_difference_as_percent_of_the_mean_size": 1.9, "mean_absolute_difference_in_changes_between_members_as_percent_of_their_mean_size": 1.8}, "CCSD(T) on a cluster against r²SCAN+rVV10": {"on_each_member's_sign": {"agree": 3, "disagree": 0}, "on_each_pair's_order": {"agree": 3, "disagree": 0}, "mean_difference": 0.213, "mean_absolute_difference_as_percent_of_the_mean_size": 12.4, "mean_absolute_difference_in_changes_between_members_as_percent_of_their_mean_size": 12.3}, "RPBE against r²SCAN+rVV10": {"on_each_member's_sign": {"agree": 3, "disagree": 0}, "on_each_pair's_order": {"agree": 3, "disagree": 0}, "mean_difference": 0.18, "mean_absolute_difference_as_percent_of_the_mean_size": 10.4, "mean_absolute_difference_in_changes_between_members_as_percent_of_their_mean_size": 49.1}, "ωB97M-V on a cluster against r²SCAN+rVV10": {"on_each_member's_sign": {"agree": 3, "disagree": 0}, "on_each_pair's_order": {"agree": 3, "disagree": 0}, "mean_difference": 0.11, "mean_absolute_difference_as_percent_of_the_mean_size": 6.4, "mean_absolute_difference_in_changes_between_members_as_percent_of_their_mean_size": 8.8}}}, {"quantity": "the largest rise on the whole way from the reactants to the products, any desorption included, in eV", "methods_and_checks": ["Plane-wave PAW DFT on slabs in VASP 6.6.1, with no zero-point terms. A learned potential proposed the structures, r²SCAN+rVV10 converged them, and any other method is a single point on those. Where 17 saddles from the same search were set against experiments, mostly for small molecules on silicon and metals, r²SCAN+rVV10's energy from the gas was off by 0.38 eV on average (70% of their mean size), and too low in 16. Against seven measured activation energies of eliminations from silanes, halodisilanes and germanes in the gas, r²SCAN+rVV10 with zero-point terms was off by 0.18 eV on average (8%), and missed our mark on the changes between like reactions (0.28 eV off, or about 100% of their mean size). On those molecules ωB97M-V (7%) and CCSD(T) (5%) met our marks. The highest step of one atom's removal didn't predict the measured activation energies of eight whole etches of Si and SiO₂, and missed our mark. Three of those, all by halogens or their atoms, had a stage for which no path to a stable product was found, and the other five were off by 0.8 eV on average (about 80%). These checks, and any counts of repeated searches, are from calculations in our DFT code, another code. The quickest 26 of 28 steps that were searched afresh in both codes had the same sort of outcome, though in one a search found only a part of the path. Their r²SCAN+rVV10 barriers and other energies differed by a mean 0.018 eV (under 2%), and by at most 0.05 eV but for two reaction energies (0.13 and 0.28 eV), whose searches probably found different products. The other 2 weren't compared. RPBE has no dispersion term, so can put a state that dispersion binds, as it does a large adsorbed molecule, far too high. The methods' agreement is therefore also counted without it. A value “on a cluster” is a hybrid's on the slab, corrected to the named method on a cluster that is cut from it, and so isn't independent of that hybrid's."], "members": [{"member": "0, (*O)₃Si(OH), bond to *O (a back bond)", "r²SCAN+rVV10": 2.01, "CCSD(T) on a cluster": 2.26, "HSE06-D3(BJ)": 2.13, "rev-vdW-DF2": 1.98, "RPBE": 2.32, "ωB97M-V on a cluster": 2.15}, {"member": "1, (*O)₂Si(OH)₂, bond to *O (a back bond)", "note": "Its own record lists a doubt.", "r²SCAN+rVV10": 1.73, "CCSD(T) on a cluster": 1.94, "HSE06-D3(BJ)": 1.84, "rev-vdW-DF2": 1.7, "RPBE": 1.93, "ωB97M-V on a cluster": 1.82}, {"member": "2, (*O)Si(OH)₃, bond to *O (a back bond)", "r²SCAN+rVV10": 1.6, "CCSD(T) on a cluster": 1.62, "HSE06-D3(BJ)": 1.59, "rev-vdW-DF2": 1.48, "RPBE": 1.47, "ωB97M-V on a cluster": 1.58}], "agreement": {"margin": 0.03, "all methods but CCSD(T) on a cluster and RPBE and ωB97M-V on a cluster": {"on_each_member's_sign": {"agree": 3, "disagree": 0}, "on_each_pair's_order": {"agree": 3, "disagree": 0}}, "all methods": {"on_each_member's_sign": {"agree": 3, "disagree": 0}, "on_each_pair's_order": {"agree": 3, "disagree": 0}}, "HSE06-D3(BJ) against r²SCAN+rVV10": {"on_each_member's_sign": {"agree": 3, "disagree": 0}, "on_each_pair's_order": {"agree": 3, "disagree": 0}, "mean_difference": 0.0733, "mean_absolute_difference_as_percent_of_the_mean_size": 4.5, "mean_absolute_difference_in_changes_between_members_as_percent_of_their_mean_size": 31.7}, "rev-vdW-DF2 against r²SCAN+rVV10": {"on_each_member's_sign": {"agree": 3, "disagree": 0}, "on_each_pair's_order": {"agree": 3, "disagree": 0}, "mean_difference": -0.06, "mean_absolute_difference_as_percent_of_the_mean_size": 3.4, "mean_absolute_difference_in_changes_between_members_as_percent_of_their_mean_size": 22.0}, "CCSD(T) on a cluster against r²SCAN+rVV10": {"on_each_member's_sign": {"agree": 3, "disagree": 0}, "on_each_pair's_order": {"agree": 3, "disagree": 0}, "mean_difference": 0.16, "mean_absolute_difference_as_percent_of_the_mean_size": 9.0, "mean_absolute_difference_in_changes_between_members_as_percent_of_their_mean_size": 56.1}, "RPBE against r²SCAN+rVV10": {"on_each_member's_sign": {"agree": 3, "disagree": 0}, "on_each_pair's_order": {"agree": 3, "disagree": 0}, "mean_difference": 0.127, "mean_absolute_difference_as_percent_of_the_mean_size": 12.0, "mean_absolute_difference_in_changes_between_members_as_percent_of_their_mean_size": 107.3}, "ωB97M-V on a cluster against r²SCAN+rVV10": {"on_each_member's_sign": {"agree": 3, "disagree": 0}, "on_each_pair's_order": {"agree": 3, "disagree": 0}, "mean_difference": 0.07, "mean_absolute_difference_as_percent_of_the_mean_size": 4.7, "mean_absolute_difference_in_changes_between_members_as_percent_of_their_mean_size": 39.0}}}, {"quantity": "the saddle's energy from the gas, in eV", "methods_and_checks": ["Plane-wave PAW DFT on slabs in VASP 6.6.1, with no zero-point terms. A learned potential proposed the structures, r²SCAN+rVV10 converged them, and any other method is a single point on those. Where 17 saddles from the same search were set against experiments, mostly for small molecules on silicon and metals, r²SCAN+rVV10's energy from the gas was off by 0.38 eV on average (70% of their mean size), and too low in 16. Against seven measured activation energies of eliminations from silanes, halodisilanes and germanes in the gas, r²SCAN+rVV10 with zero-point terms was off by 0.18 eV on average (8%), and missed our mark on the changes between like reactions (0.28 eV off, or about 100% of their mean size). On those molecules ωB97M-V (7%) and CCSD(T) (5%) met our marks. The highest step of one atom's removal didn't predict the measured activation energies of eight whole etches of Si and SiO₂, and missed our mark. Three of those, all by halogens or their atoms, had a stage for which no path to a stable product was found, and the other five were off by 0.8 eV on average (about 80%). These checks, and any counts of repeated searches, are from calculations in our DFT code, another code. The quickest 26 of 28 steps that were searched afresh in both codes had the same sort of outcome, though in one a search found only a part of the path. Their r²SCAN+rVV10 barriers and other energies differed by a mean 0.018 eV (under 2%), and by at most 0.05 eV but for two reaction energies (0.13 and 0.28 eV), whose searches probably found different products. The other 2 weren't compared. RPBE has no dispersion term, so can put a state that dispersion binds, as it does a large adsorbed molecule, far too high. The methods' agreement is therefore also counted without it. A value “on a cluster” is a hybrid's on the slab, corrected to the named method on a cluster that is cut from it, and so isn't independent of that hybrid's."], "members": [{"member": "0, (*O)₃Si(OH), bond to *O (a back bond)", "r²SCAN+rVV10": 1.35, "CCSD(T) on a cluster": 1.64, "HSE06-D3(BJ)": 1.5, "rev-vdW-DF2": 1.37, "RPBE": 2.05, "ωB97M-V on a cluster": 1.54}, {"member": "1, (*O)₂Si(OH)₂, bond to *O (a back bond)", "note": "Its own record lists a doubt.", "r²SCAN+rVV10": 1.05, "CCSD(T) on a cluster": 1.31, "HSE06-D3(BJ)": 1.18, "rev-vdW-DF2": 1.07, "RPBE": 1.6, "ωB97M-V on a cluster": 1.18}, {"member": "2, (*O)Si(OH)₃, bond to *O (a back bond)", "r²SCAN+rVV10": 0.63, "CCSD(T) on a cluster": 0.88, "HSE06-D3(BJ)": 0.79, "rev-vdW-DF2": 0.63, "RPBE": 1.11, "ωB97M-V on a cluster": 0.78}], "agreement": {"margin": 0.03, "all methods but CCSD(T) on a cluster and RPBE and ωB97M-V on a cluster": {"on_each_member's_sign": {"agree": 3, "disagree": 0}, "on_each_pair's_order": {"agree": 3, "disagree": 0}}, "all methods": {"on_each_member's_sign": {"agree": 3, "disagree": 0}, "on_each_pair's_order": {"agree": 3, "disagree": 0}}, "HSE06-D3(BJ) against r²SCAN+rVV10": {"on_each_member's_sign": {"agree": 3, "disagree": 0}, "on_each_pair's_order": {"agree": 3, "disagree": 0}, "mean_difference": 0.147, "mean_absolute_difference_as_percent_of_the_mean_size": 14.5, "mean_absolute_difference_in_changes_between_members_as_percent_of_their_mean_size": 4.2}, "rev-vdW-DF2 against r²SCAN+rVV10": {"on_each_member's_sign": {"agree": 3, "disagree": 0}, "on_each_pair's_order": {"agree": 3, "disagree": 0}, "mean_difference": 0.0133, "mean_absolute_difference_as_percent_of_the_mean_size": 1.3, "mean_absolute_difference_in_changes_between_members_as_percent_of_their_mean_size": 2.8}, "CCSD(T) on a cluster against r²SCAN+rVV10": {"on_each_member's_sign": {"agree": 3, "disagree": 0}, "on_each_pair's_order": {"agree": 3, "disagree": 0}, "mean_difference": 0.267, "mean_absolute_difference_as_percent_of_the_mean_size": 26.4, "mean_absolute_difference_in_changes_between_members_as_percent_of_their_mean_size": 5.6}, "RPBE against r²SCAN+rVV10": {"on_each_member's_sign": {"agree": 3, "disagree": 0}, "on_each_pair's_order": {"agree": 3, "disagree": 0}, "mean_difference": 0.577, "mean_absolute_difference_as_percent_of_the_mean_size": 57.1, "mean_absolute_difference_in_changes_between_members_as_percent_of_their_mean_size": 30.6}, "ωB97M-V on a cluster against r²SCAN+rVV10": {"on_each_member's_sign": {"agree": 3, "disagree": 0}, "on_each_pair's_order": {"agree": 3, "disagree": 0}, "mean_difference": 0.157, "mean_absolute_difference_as_percent_of_the_mean_size": 15.5, "mean_absolute_difference_in_changes_between_members_as_percent_of_their_mean_size": 8.3}}}, {"quantity": "the adsorption energy, in eV", "methods_and_checks": ["Plane-wave PAW DFT on slabs in VASP 6.6.1, with no zero-point terms. A learned potential proposed the structures, r²SCAN+rVV10 converged them, and any other method is a single point on those. Where 17 saddles from the same search were set against experiments, mostly for small molecules on silicon and metals, r²SCAN+rVV10's energy from the gas was off by 0.38 eV on average (70% of their mean size), and too low in 16. Against seven measured activation energies of eliminations from silanes, halodisilanes and germanes in the gas, r²SCAN+rVV10 with zero-point terms was off by 0.18 eV on average (8%), and missed our mark on the changes between like reactions (0.28 eV off, or about 100% of their mean size). On those molecules ωB97M-V (7%) and CCSD(T) (5%) met our marks. The highest step of one atom's removal didn't predict the measured activation energies of eight whole etches of Si and SiO₂, and missed our mark. Three of those, all by halogens or their atoms, had a stage for which no path to a stable product was found, and the other five were off by 0.8 eV on average (about 80%). These checks, and any counts of repeated searches, are from calculations in our DFT code, another code. The quickest 26 of 28 steps that were searched afresh in both codes had the same sort of outcome, though in one a search found only a part of the path. Their r²SCAN+rVV10 barriers and other energies differed by a mean 0.018 eV (under 2%), and by at most 0.05 eV but for two reaction energies (0.13 and 0.28 eV), whose searches probably found different products. The other 2 weren't compared. RPBE has no dispersion term, so can put a state that dispersion binds, as it does a large adsorbed molecule, far too high. The methods' agreement is therefore also counted without it. A value “on a cluster” is a hybrid's on the slab, corrected to the named method on a cluster that is cut from it, and so isn't independent of that hybrid's."], "members": [{"member": "0, (*O)₃Si(OH), bond to *O (a back bond)", "r²SCAN+rVV10": -0.66, "CCSD(T) on a cluster": -0.62, "HSE06-D3(BJ)": -0.63, "rev-vdW-DF2": -0.61, "RPBE": -0.27, "ωB97M-V on a cluster": -0.61}, {"member": "1, (*O)₂Si(OH)₂, bond to *O (a back bond)", "note": "Its own record lists a doubt.", "r²SCAN+rVV10": -0.68, "CCSD(T) on a cluster": -0.63, "HSE06-D3(BJ)": -0.65, "rev-vdW-DF2": -0.63, "RPBE": -0.33, "ωB97M-V on a cluster": -0.64}, {"member": "2, (*O)Si(OH)₃, bond to *O (a back bond)", "r²SCAN+rVV10": -0.82, "CCSD(T) on a cluster": -0.74, "HSE06-D3(BJ)": -0.77, "rev-vdW-DF2": -0.77, "RPBE": -0.36, "ωB97M-V on a cluster": -0.76}], "agreement": {"margin": 0.03, "all methods but CCSD(T) on a cluster and RPBE and ωB97M-V on a cluster": {"on_each_member's_sign": {"agree": 3, "disagree": 0}, "on_each_pair's_order": {"agree": 2, "disagree": 0, "too_close_to_tell": 1}}, "all methods": {"on_each_member's_sign": {"agree": 3, "disagree": 0}, "on_each_pair's_order": {"agree": 1, "disagree": 0, "too_close_to_tell": 2}}, "HSE06-D3(BJ) against r²SCAN+rVV10": {"on_each_member's_sign": {"agree": 3, "disagree": 0}, "on_each_pair's_order": {"agree": 2, "disagree": 0, "too_close_to_tell": 1}, "mean_difference": 0.0367, "mean_absolute_difference_as_percent_of_the_mean_size": 5.1, "mean_absolute_difference_in_changes_between_members_as_percent_of_their_mean_size": 12.5}, "rev-vdW-DF2 against r²SCAN+rVV10": {"on_each_member's_sign": {"agree": 3, "disagree": 0}, "on_each_pair's_order": {"agree": 2, "disagree": 0, "too_close_to_tell": 1}, "mean_difference": 0.05, "mean_absolute_difference_as_percent_of_the_mean_size": 6.9, "mean_absolute_difference_in_changes_between_members_as_percent_of_their_mean_size": 0.0}, "CCSD(T) on a cluster against r²SCAN+rVV10": {"on_each_member's_sign": {"agree": 3, "disagree": 0}, "on_each_pair's_order": {"agree": 2, "disagree": 0, "too_close_to_tell": 1}, "mean_difference": 0.0567, "mean_absolute_difference_as_percent_of_the_mean_size": 7.9, "mean_absolute_difference_in_changes_between_members_as_percent_of_their_mean_size": 25.0}, "RPBE against r²SCAN+rVV10": {"on_each_member's_sign": {"agree": 3, "disagree": 0}, "on_each_pair's_order": {"agree": 1, "disagree": 0, "too_close_to_tell": 2}, "mean_difference": 0.4, "mean_absolute_difference_as_percent_of_the_mean_size": 55.6, "mean_absolute_difference_in_changes_between_members_as_percent_of_their_mean_size": 68.8}, "ωB97M-V on a cluster against r²SCAN+rVV10": {"on_each_member's_sign": {"agree": 3, "disagree": 0}, "on_each_pair's_order": {"agree": 2, "disagree": 0, "too_close_to_tell": 1}, "mean_difference": 0.05, "mean_absolute_difference_as_percent_of_the_mean_size": 6.9, "mean_absolute_difference_in_changes_between_members_as_percent_of_their_mean_size": 12.5}}}, {"quantity": "the reaction energy, in eV", "methods_and_checks": ["Plane-wave PAW DFT on slabs in VASP 6.6.1, with no zero-point terms. A learned potential proposed the structures, r²SCAN+rVV10 converged them, and any other method is a single point on those. Where 17 saddles from the same search were set against experiments, mostly for small molecules on silicon and metals, r²SCAN+rVV10's energy from the gas was off by 0.38 eV on average (70% of their mean size), and too low in 16. Against seven measured activation energies of eliminations from silanes, halodisilanes and germanes in the gas, r²SCAN+rVV10 with zero-point terms was off by 0.18 eV on average (8%), and missed our mark on the changes between like reactions (0.28 eV off, or about 100% of their mean size). On those molecules ωB97M-V (7%) and CCSD(T) (5%) met our marks. The highest step of one atom's removal didn't predict the measured activation energies of eight whole etches of Si and SiO₂, and missed our mark. Three of those, all by halogens or their atoms, had a stage for which no path to a stable product was found, and the other five were off by 0.8 eV on average (about 80%). These checks, and any counts of repeated searches, are from calculations in our DFT code, another code. The quickest 26 of 28 steps that were searched afresh in both codes had the same sort of outcome, though in one a search found only a part of the path. Their r²SCAN+rVV10 barriers and other energies differed by a mean 0.018 eV (under 2%), and by at most 0.05 eV but for two reaction energies (0.13 and 0.28 eV), whose searches probably found different products. The other 2 weren't compared. RPBE has no dispersion term, so can put a state that dispersion binds, as it does a large adsorbed molecule, far too high. The methods' agreement is therefore also counted without it. A value “on a cluster” is a hybrid's on the slab, corrected to the named method on a cluster that is cut from it, and so isn't independent of that hybrid's."], "members": [{"member": "0, (*O)₃Si(OH), bond to *O (a back bond)", "note": "It's to the lowest product found. The path's own is +0.03 eV in r²SCAN+rVV10.", "r²SCAN+rVV10": -0.13, "HSE06-D3(BJ)": -0.02, "rev-vdW-DF2": -0.05, "RPBE": 0.33}, {"member": "1, (*O)₂Si(OH)₂, bond to *O (a back bond)", "note": "Its own record lists a doubt. It's to the lowest product found. The path's own is -0.05 eV in r²SCAN+rVV10.", "r²SCAN+rVV10": -0.37, "HSE06-D3(BJ)": -0.31, "rev-vdW-DF2": -0.31, "RPBE": 0.07}, {"member": "2, (*O)Si(OH)₃, bond to *O (a back bond)", "r²SCAN+rVV10": 0.79, "CCSD(T) on a cluster": 0.84, "HSE06-D3(BJ)": 0.82, "rev-vdW-DF2": 0.71, "RPBE": -0.1, "ωB97M-V on a cluster": 0.82}], "agreement": {"margin": 0.03, "all methods but RPBE and CCSD(T) on a cluster and ωB97M-V on a cluster": {"on_each_member's_sign": {"agree": 2, "disagree": 0, "too_close_to_tell": 1}, "on_each_pair's_order": {"agree": 3, "disagree": 0}}, "all methods": {"on_each_member's_sign": {"agree": 0, "disagree": 3}, "on_each_pair's_order": {"agree": 1, "disagree": 2}}, "HSE06-D3(BJ) against r²SCAN+rVV10": {"on_each_member's_sign": {"agree": 2, "disagree": 0, "too_close_to_tell": 1}, "on_each_pair's_order": {"agree": 3, "disagree": 0}, "mean_difference": 0.0667, "mean_absolute_difference_as_percent_of_the_mean_size": 15.5, "mean_absolute_difference_in_changes_between_members_as_percent_of_their_mean_size": 6.9}, "rev-vdW-DF2 against r²SCAN+rVV10": {"on_each_member's_sign": {"agree": 3, "disagree": 0}, "on_each_pair's_order": {"agree": 3, "disagree": 0}, "mean_difference": 0.02, "mean_absolute_difference_as_percent_of_the_mean_size": 17.1, "mean_absolute_difference_in_changes_between_members_as_percent_of_their_mean_size": 13.8}, "RPBE against r²SCAN+rVV10": {"on_each_member's_sign": {"agree": 0, "disagree": 3}, "on_each_pair's_order": {"agree": 1, "disagree": 2}, "mean_difference": 0.00333, "mean_absolute_difference_as_percent_of_the_mean_size": 138.8, "mean_absolute_difference_in_changes_between_members_as_percent_of_their_mean_size": 116.4}}}]}